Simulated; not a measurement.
{"fragment": "SiH2I", "formula": "SiH2I", "covered_by": "CH3*, 6 in the cell, or 3.8 a nm²", "face": "PtSi(011)", "about": "Part of a network of reactions for the thermal atomic layer deposition of PtSi on itself. The slab was cut from the crystal at rev-vdW-DF2's lattice (a = 5.657, b = 3.626, c = 5.967 Å), and is 8.2 Å thick, with its lowest 50% of atoms held and Si outermost. In rev-vdW-DF2 it had the lowest surface energy of 37 endings of 9 low-index faces that aren't polar, each in its smallest cell, at chemical potentials midway between those of the film's equilibria with its two neighbouring solids. In rev-vdW-DF2's tests of this slab with Cl, CO and an adatom, a finer k-mesh than the energies' moved an energy of adsorption by up to 0.02 eV (1.4%), and more held layers by 0.11 eV (9.7%), where the percentages are of those energies' mean size.", "method": "Plane-wave PAW DFT in our DFT code. rev-vdW-DF2 made the structures and vibrations, from starts that learned potentials proposed, and r²SCAN+rVV10, optB88-vdW and RPBE are single points on those structures. optB88-vdW is close kin to rev-vdW-DF2, so their agreement shows little. RPBE has no dispersion, so it binds large fragments too weakly, to the slab and to each other. A star marks what is adsorbed. Energies are electronic, with no zero-point energy unless they say so. PET-MAD ran with D3 dispersion. The slab is Pt48Si48, with its lowest 48 atoms held, in a cell of 1.58 nm² by 25 Å, with a dipole correction. Its k-mesh is 2×2 shifted for structures and 2×2 shifted for energies, which are extrapolated from a Gaussian smearing of 0.2 eV. Each energy had a search for lower electronic states. rev-vdW-DF2's also tested for a magnet, and the other methods have spin only where it found one. In a bond or a structure the slab's atoms are marked (s) and the layer's (l), and z is from the slab's highest atom under the layer alone. Atoms count as bonded within 1.22 times the sum of their covalent radii plus 0.1 Å, and hollows of different stacking aren't told apart. Wavenumbers are with the slab held still, so by the reduced mass the stretch of a bond to one of its atoms is too low, by up to about half where that atom is much the lighter. The layer is held still too, so the stretch of a heavy atom's bond to one of its light atoms can be several times too low. The layer's copies are spectators, and whatever the equation names is added to them. Every structure has that same count, which stay whole on the slab but are arranged anew, and its energy is taken against the layer alone, as its own search arranged it, which needn't be the lowest way. What is added can squeeze the spectators into the rest of a small cell, which can cost more than on a wide face at this coverage. Only a metal atom that is added, bare or in a complex, may bond to spectators, and not if one of its ligands is their like. Any other bond to one counts as another species, and so as another step. Whether such a layer would form, or last at a process's temperature, isn't tested here.", "the_layer_alone_in_rev-vdW-DF2": {"copies_by_their_bonds": {"C to 1 Si": 6}}, "known_errors": ["Against 9 binding energies of H, O and small molecules on Ru, Rh and Ir, derived from measurements, the mean absolute error was 0.33 eV (29% of the mean size) in rev-vdW-DF2, 0.49 (43%) in r²SCAN+rVV10, 0.33 (29%) in optB88-vdW and 0.29 (25%) in RPBE. In rev-vdW-DF2, all of them were too strong. RPBE's error is mostly that of NH₃ and two alkanes, which it binds too weakly or not at all. In rev-vdW-DF2, 7 differences between them of over 0.2 eV (0.61 on average) were 25% off, and 100% had the right sign. So rev-vdW-DF2 missed our pass mark (0.2 eV and 25%, with differences under 50% off and 85% right in sign). Trends between faces are barely tested. No measured case had a halogen, a precursor or a large ligand, or was on Mo or a compound.", "That check is of clean faces. Among spectators only two values were checked, water's binding among O on Ru and CO's barrier to burning among O on Rh (with 0.44 of a layer, against the measured 0.5), and the mean absolute error was 0.18 eV (20% of the mean size) in rev-vdW-DF2, 0.33 (37%) in r²SCAN+rVV10, 0.18 (21%) in optB88-vdW and 0.27 (30%) in RPBE. These are too few for a pass.", "A lower arrangement may exist. A fragment that is no step's reactant has seldom had such a start.", "Of 161 random states and tops on covered faces, a search twice as long from another seed found one lower by over 0.1 eV for 29 (18%), by 1.12 eV at most, and only a higher one for 25. It found one for 1 of the 2 that had none.", "In 14 random cases with no spin in the narrower cells, VASP's r²SCAN+rVV10 gave the saddles' heights over their two ends within 0.008 eV of this program's on average (1.0% of their mean size), and 0.04 eV at worst."], "search": "The learned potential PET-MAD relaxed 64 starts, and then 32 changes to the lowest. Some were set aside, as it broke up (4 starts); a spectator rose out of contact with the slab (4 starts). Another learned potential relaxed the lowest again. DFT relaxed 5 of the proposed structures.", "reaction": "SiH4(g) + HI(g) → SiH2I* + 1.5 H2(g)", "its_energy_eV": {"covered": {"rev-vdW-DF2": -1.79, "r²SCAN+rVV10": -1.96, "optB88-vdW": -1.84, "RPBE": -1.11, "range": "0.85 eV, 51% of their mean size (0.17 eV without RPBE)", "signs": "agree"}, "clean": {"rev-vdW-DF2": -1.79, "r²SCAN+rVV10": -1.99, "optB88-vdW": -1.82, "RPBE": -1.23}}, "rise_from_the_clean_face_eV": {"rev-vdW-DF2": 0.0, "r²SCAN+rVV10": 0.03, "optB88-vdW": -0.03, "RPBE": 0.11, "range": "0.14 eV, of values near zero (0.06 eV without RPBE)", "signs": "too near zero to tell"}, "in_rev-vdW-DF2": {"bonded": "Si to 1 Si", "bonded_on_the_clean_face": "Si to 1 Si", "bonds_to_the_slab_Å": {"Si1–Si(s)": [2.34]}, "own_bonds_Å": {"Si1–H2": 1.5, "Si1–H3": 1.49, "Si1–I4": 2.5}, "bader_charge_e": -0.09, "bader_charges_e": {"Si1": 1.68, "H2": -0.64, "H3": -0.63, "I4": -0.5}, "work_function_eV": {"the_layer_alone": 4.23, "with_it": 4.32}, "wavenumbers_cm-1": "12 22 61 91 274 328 427 591 687 889 2123 2146", "to_the_nearest_spectators_Å": ["H2–H(l) 2.32", "H3–H(l) 2.88", "I4–H(l) 3.81"], "structure_Å": "Si1 0.00 0.00 2.12; H2 0.89 0.79 3.03; H3 -1.38 0.57 2.18; I4 -0.13 -2.27 3.18; Si(s) 0.81 -0.23 -0.07; H(l) 3.00 1.34 2.26; H(l) -3.60 2.38 2.41; H(l) -2.53 -5.07 2.19"}, "run_times": ["a search for a fragment's layers with the learned potential PET-MAD (176 atoms): 6,573 s on 16 vCPUs (AMD EPYC).", "anneals by molecular dynamics, and relaxations with a learned potential, and not DFT (120 atoms): 118 s on one shared H100.", "relaxations with a learned potential, and not DFT, 2 runs (120 to 124 atoms): 1 s each on one shared H100.", "rev-vdW-DF2 relaxation of a slab in our DFT code, 9 runs (120 to 124 atoms): 216 to 435 s each on 16 vCPUs (AMD EPYC, Intel Xeon).", "rev-vdW-DF2 single point on a slab in our DFT code, with a search for lower electronic states, 3 runs (120 to 124 atoms): 105 to 474 s each on 16 vCPUs (AMD EPYC, Intel Xeon).", "a search for a fragment's poses with the learned potential PET-MAD (100 atoms): 241 s on 16 vCPUs (AMD EPYC).", "a search for a fragment's poses among spectators with the learned potential PET-MAD (124 atoms): 303 s on 16 vCPUs (AMD EPYC).", "r²SCAN+rVV10 single point on a slab in our DFT code, with a search for lower electronic states, 2 runs (120 to 124 atoms): 239 to 500 s each on 16 vCPUs (AMD EPYC, Intel Xeon).", "optB88-vdW single point on a slab in our DFT code, with a search for lower electronic states, 2 runs (120 to 124 atoms): 70 to 175 s each on 16 vCPUs (AMD EPYC, Intel Xeon).", "RPBE single point on a slab in our DFT code, with a search for lower electronic states, 2 runs (120 to 124 atoms): 34 to 45 s each on 16 vCPUs (AMD EPYC).", "rev-vdW-DF2 force constants of an adsorbate by finite differences in our DFT code (124 atoms): 845 s on 16 vCPUs (Intel Xeon)."]}